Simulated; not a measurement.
{"material": "amorphous SiO₂/largely crystalline HfO₂ with an oxide layer of 75% Sr and 25% In", "family": "dipole layers between amorphous silica and largely crystalline hafnia", "design": {"dopant": "Sr", "codopant": "In", "share": 25}, "added_cations_1e14_per_cm2": {"In": 1.81, "Sr": 5.44}, "method": "Learned potentials made this structure. NEP89 quenched the two films, and PET-MAD relaxed them, and then, with every mass set to 25 u, melted the middle of the stack at 5000 K, held it at 3200 K for 4.5 ps, cooled it to 1400 K in 9 ps and then to 100 K, and relaxed it. r²SCAN at 500 eV (PAW, Γ point, dipole correction) then relaxed it for up to 12 steps, towards 0.12 eV/Å. Atoms tagged 0 stayed where the potentials put them, and those tagged 2 moved as one body. The undoped stacks' and crystalline oxides' values were calculated beforehand in the DFT code, with the same PAW files. A threshold shift is the vacuum step of a blank, which is the same stack with a layer of HfO₂, less this stack's.", "check_against_measurements": "This method missed its check: for six elements, differences between mean shifts were 0.32 V off, where 0.25 was allowed and predicting no change gives 0.44. That supports a large change's direction, and not its size. The other quantities are unchecked. No measured shift was compared for In. Measured with Sr alone, in other stacks: the most negative of five caps of unknown dose (Kirsch et al., Applied Physics Letters, 2008), whose shifts were 0.25 to 0.6 V in size (Sivasubramani et al., VLSI Symposium 2007).", "limits": "There is no silicon channel, gate metal or fixed charge, and the layer was put at the interface by hand. The potentials have no explicit long-range electrostatics. PET-MAD's energies favour large dipoles more than r²SCAN's do, so it probably exaggerates differences between layers. The slab's free faces can set its gap. The melt's height is fixed by an assumed volume for each oxide, which the added thickness mostly repeats.", "note": "This is one small glass. Its step scatters from glass to glass by 0.6 to 1.2 V, depending on the layer, so only the mean of many is a prediction. A state's shares are as the DFT code divides it among the atoms, and another division would give other shares.", "zero_of_the_shifts": "The blank only adds HfO₂ to HfO₂, which should shift nothing, yet its vacuum step lies 0.26 ± 0.05 V from that of the stack with no layer, for an unknown cause. So the zero of these shifts is unsure by about that much, and those from the blank were mostly more negative than the measured ones.", "threshold_shift_of_all_cells_V": {"mean": -1.067, "standard_error": 0.08, "cells": 127, "mean_from_the_stack_with_no_layer": -0.805}, "r2SCAN": {"vacuum_step_hafnia_less_silica_eV": 0.423, "slab_gap_eV": 3.754, "highest_filled_state_shares": {"O": 0.96, "Si": 0.0, "Hf": 0.04, "Sr": 0.0, "In": 0.0}, "lowest_empty_state_shares": {"O": 0.6, "Si": 0.14, "Hf": 0.05, "Sr": 0.05, "In": 0.15}, "threshold_shift_V": -1.84, "largest_force_left_eV_per_angstrom": 0.112, "dopants": {"In": {"effective_coordination_number": 4.43, "oxygen_bond_angstrom": 2.116, "share_of_its_oxygens_on_Si": 0.25, "share_of_its_oxygens_on_Hf": 0.88}, "Sr": {"effective_coordination_number": 5.41, "oxygen_bond_angstrom": 2.535, "share_of_its_oxygens_on_Si": 0.61, "share_of_its_oxygens_on_Hf": 0.57}}, "Si_O_Si_bridges": 41, "oxygens_on_one_Si": 14, "O_O_bonds": 0}, "structure_from_the_learned_potentials": {"cell_angstrom": [10.5, 10.5, 29.0], "elements": "O O O O O O Si O O O O O Si Si O O Si O O Si O O Si Si O O O Si O Si Si O O O O O Si O O O Si O O Si Si Si O Si Si Si Si Si O O Si Si O O O O O Si O O Si O O O O O O O Hf O Hf Hf O Hf Hf Hf O Hf O O O O O O O Hf Hf O Hf Hf O O O O Hf O O O Hf O O O O Hf O O O O O Hf O O O Hf Hf Hf O Hf O O O Hf Hf O O O O O O O O O O Hf Hf O O O Hf O Sr O O O Sr O Sr O O O Sr O In Sr Sr O In", "tags": "11011101000011110100001111110101011001101010001011111001111110011000000121112121222212212121211121221121211211122111211112222122112212222121112211111111111111111", "positions_angstrom": [[8.581, 10.412, 15.054], [2.538, 2.321, 13.249], [5.738, 10.232, 6.26], [1.866, 6.197, 14.228], [3.906, 0.099, 10.656], [5.106, 9.706, 12.822], [6.43, 6.566, 7.488], [2.664, 7.846, 11.528], [1.25, 0.537, 7.373], [0.655, 1.933, 5.253], [3.642, 8.702, 6.698], [6.142, 5.999, 9.01], [6.963, 2.746, 13.183], [5.141, 6.943, 10.053], [10.039, 1.32, 9.057], [1.006, 1.208, 15.269], [0.728, 7.141, 7.889], [4.94, 2.295, 9.661], [9.621, 7.134, 5.342], [8.644, 1.46, 8.227], [10.139, 5.967, 7.646], [3.02, 0.403, 5.58], [2.475, 5.162, 15.417], [0.722, 0.075, 12.13], [5.777, 8.461, 10.467], [0.236, 6.978, 12.202], [3.43, 1.042, 15.343], [0.326, 6.701, 13.826], [0.461, 9.756, 5.147], [2.262, 1.054, 14.227], [0.999, 1.764, 8.41], [0.119, 3.336, 12.98], [2.16, 6.698, 7.237], [0.779, 7.354, 9.525], [4.943, 6.151, 11.397], [4.944, 6.432, 6.774], [1.363, 0.512, 5.756], [7.63, 2.285, 9.24], [8.12, 3.845, 13.201], [7.773, 0.113, 8.001], [3.757, 1.186, 9.468], [8.379, 9.39, 5.831], [5.785, 3.059, 14.234], [7.14, 9.61, 6.888], [4.124, 10.233, 6.637], [3.674, 7.267, 7.409], [6.383, 2.867, 11.633], [10.28, 2.947, 6.237], [1.18, 7.793, 11.084], [1.413, 2.879, 12.133], [9.532, 3.929, 13.997], [6.416, 1.963, 10.279], [9.825, 5.5, 14.292], [0.056, 8.493, 7.294], [9.87, 8.713, 5.841], [5.258, 9.863, 11.263], [2.331, 1.913, 9.285], [0.446, 9.329, 11.126], [7.375, 1.195, 13.335], [2.134, 3.984, 11.309], [6.085, 2.179, 17.08], [9.252, 5.818, 6.29], [8.962, 2.128, 6.775], [4.049, 5.046, 14.961], [8.436, 10.439, 13.423], [9.746, 4.379, 5.646], [3.961, 7.389, 9.004], [6.796, 8.162, 7.551], [7.65, 5.815, 6.696], [4.055, 0.388, 8.131], [0.745, 3.134, 7.553], [9.339, 3.064, 15.346], [5.266, 6.71, 22.323], [0.381, 1.995, 17.854], [5.382, 7.74, 17.203], [6.13, 5.285, 19.369], [5.266, 2.826, 23.796], [7.183, 8.226, 19.763], [3.516, 4.122, 23.426], [10.182, 0.158, 18.966], [1.766, 2.826, 23.798], [7.018, 9.373, 23.423], [0.016, 0.343, 22.037], [7.016, 2.872, 21.841], [5.504, 6.947, 20.282], [5.269, 8.078, 23.794], [5.266, 0.018, 23.848], [4.419, 4.434, 19.766], [3.514, 2.871, 21.841], [2.31, 2.169, 16.786], [3.516, 9.372, 23.423], [3.538, 7.646, 18.289], [7.014, 4.122, 23.426], [0.163, 3.155, 19.711], [5.302, 1.56, 20.055], [7.983, 9.131, 12.689], [3.516, 0.344, 22.034], [4.262, 8.472, 15.735], [8.764, 6.708, 22.324], [0.02, 8.123, 21.837], [8.893, 9.253, 19.513], [9.074, 1.657, 20.066], [0.017, 9.37, 23.425], [1.658, 1.587, 20.264], [3.518, 5.595, 22.037], [9.914, 4.726, 18.895], [8.407, 0.939, 17.73], [1.766, 6.708, 22.321], [10.355, 9.965, 17.022], [7.364, 3.799, 18.936], [3.103, 1.06, 18.241], [8.767, 8.077, 23.795], [8.766, 0.019, 23.853], [6.987, 1.893, 18.819], [0.004, 7.983, 14.749], [2.205, 5.947, 16.816], [0.017, 2.87, 21.844], [9.644, 1.291, 16.184], [10.465, 7.5, 19.566], [3.484, 2.554, 19.591], [1.884, 10.278, 13.267], [5.268, 1.459, 22.323], [3.518, 8.121, 21.839], [1.766, 5.268, 23.849], [5.266, 5.268, 23.85], [5.492, 3.934, 16.174], [1.766, 1.458, 22.325], [8.768, 2.827, 23.798], [1.768, 3.74, 15.549], [1.959, 3.936, 19.246], [8.763, 5.268, 23.852], [7.015, 5.594, 22.036], [1.686, 6.562, 20.039], [7.02, 8.123, 21.838], [1.766, 8.076, 23.792], [7.019, 0.346, 22.036], [1.767, 0.017, 23.851], [3.047, 5.681, 18.633], [0.015, 4.122, 23.428], [9.849, 0.464, 12.872], [7.214, 4.839, 16.192], [8.69, 6.793, 20.29], [8.768, 1.459, 22.327], [0.014, 5.594, 22.038], [4.21, 4.122, 12.365], [6.498, 0.373, 10.689], [1.057, 1.458, 11.38], [9.908, 7.187, 17.59], [3.51, 9.522, 19.746], [7.148, 6.797, 18.294], [5.706, 0.018, 15.212], [5.852, 9.19, 18.618], [5.047, 5.643, 17.609], [3.732, 3.459, 17.41], [8.356, 8.842, 10.479], [6.967, 8.384, 16.066], [8.983, 8.514, 16.144], [4.081, 7.566, 13.385], [1.887, 8.456, 16.561], [1.038, 9.204, 19.271], [8.675, 5.398, 17.464]]}, "structure_after_r2SCAN": {"cell_angstrom": [10.5, 10.5, 29.0], "elements": "O O O O O O Si O O O O O Si Si O O Si O O Si O O Si Si O O O Si O Si Si O O O O O Si O O O Si O O Si Si Si O Si Si Si Si Si O O Si Si O O O O O Si O O Si O O O O O O O Hf O Hf Hf O Hf Hf Hf O Hf O O O O O O O Hf Hf O Hf Hf O O O O Hf O O O Hf O O O O Hf O O O O O Hf O O O Hf Hf Hf O Hf O O O Hf Hf O O O O O O O O O O Hf Hf O O O Hf O Sr O O O Sr O Sr O O O Sr O In Sr Sr O In", "tags": "11011101000011110100001111110101011001101010001011111001111110011000000121112121222212212121211121221121211211122111211112222122112212222121112211111111111111111", "positions_angstrom": [[8.681, 10.471, 14.934], [2.588, 2.346, 13.078], [5.738, 10.232, 6.26], [1.926, 6.222, 14.103], [3.92, 0.153, 10.642], [5.147, 9.747, 12.771], [6.43, 6.566, 7.488], [2.725, 7.871, 11.466], [1.25, 0.537, 7.373], [0.655, 1.933, 5.253], [3.642, 8.702, 6.698], [6.142, 5.999, 9.01], [7.009, 2.787, 13.087], [5.155, 6.972, 10.042], [10.039, 1.309, 9.041], [1.064, 1.262, 15.098], [0.728, 7.141, 7.889], [4.953, 2.335, 9.594], [9.621, 7.134, 5.342], [8.644, 1.46, 8.227], [10.139, 5.967, 7.646], [3.02, 0.403, 5.58], [2.566, 5.202, 15.287], [0.744, 0.125, 11.985], [5.79, 8.497, 10.416], [0.264, 7.024, 12.118], [3.493, 1.063, 15.158], [0.389, 6.741, 13.739], [0.461, 9.756, 5.147], [2.311, 1.085, 14.063], [0.999, 1.764, 8.41], [0.172, 3.407, 12.86], [2.16, 6.698, 7.237], [0.799, 7.341, 9.504], [5.008, 6.189, 11.393], [4.944, 6.432, 6.774], [1.363, 0.512, 5.756], [7.635, 2.324, 9.189], [8.175, 3.877, 13.089], [7.773, 0.113, 8.001], [3.771, 1.224, 9.444], [8.379, 9.39, 5.831], [5.83, 3.098, 14.128], [7.14, 9.61, 6.888], [4.124, 10.233, 6.637], [3.674, 7.267, 7.409], [6.406, 2.919, 11.552], [10.28, 2.947, 6.237], [1.24, 7.823, 11.032], [1.449, 2.939, 11.997], [9.585, 3.98, 13.887], [6.42, 1.997, 10.219], [9.87, 5.551, 14.193], [0.056, 8.493, 7.294], [9.87, 8.713, 5.841], [5.283, 9.904, 11.215], [2.358, 1.95, 9.225], [0.514, 9.358, 10.995], [7.413, 1.234, 13.234], [2.175, 4.041, 11.174], [6.198, 2.241, 16.973], [9.252, 5.818, 6.29], [8.962, 2.128, 6.775], [4.136, 5.12, 14.819], [8.467, 10.476, 13.322], [9.746, 4.379, 5.646], [3.961, 7.389, 9.004], [6.796, 8.162, 7.551], [7.65, 5.815, 6.696], [4.055, 0.388, 8.131], [0.745, 3.134, 7.553], [9.418, 3.115, 15.234], [5.414, 6.716, 22.126], [0.501, 2.031, 17.686], [5.512, 7.748, 17.055], [6.308, 5.3, 19.218], [5.413, 2.832, 23.599], [7.348, 8.248, 19.577], [3.663, 4.128, 23.229], [10.372, 0.165, 18.828], [1.914, 2.832, 23.601], [7.165, 9.379, 23.226], [0.164, 0.349, 21.84], [7.163, 2.878, 21.644], [5.661, 6.966, 20.085], [5.416, 8.084, 23.597], [5.413, 0.024, 23.651], [4.608, 4.421, 19.584], [3.662, 2.877, 21.644], [2.405, 2.195, 16.616], [3.664, 9.378, 23.226], [3.696, 7.644, 18.15], [7.161, 4.128, 23.229], [0.301, 3.19, 19.526], [5.434, 1.556, 19.876], [7.982, 9.142, 12.651], [3.664, 0.35, 21.837], [4.358, 8.516, 15.631], [8.912, 6.714, 22.127], [0.167, 8.129, 21.64], [9.074, 9.26, 19.36], [9.211, 1.678, 19.896], [0.164, 9.376, 23.228], [1.78, 1.564, 20.056], [3.665, 5.601, 21.84], [10.099, 4.749, 18.656], [8.506, 0.945, 17.593], [1.913, 6.714, 22.124], [10.487, 10.016, 16.875], [7.559, 3.831, 18.77], [3.238, 1.076, 18.034], [8.914, 8.083, 23.598], [8.913, 0.025, 23.656], [7.146, 1.931, 18.695], [0.096, 8.037, 14.635], [2.316, 5.968, 16.695], [0.164, 2.876, 21.647], [9.731, 1.343, 16.074], [10.605, 7.506, 19.399], [3.629, 2.557, 19.41], [1.904, 10.322, 13.107], [5.415, 1.465, 22.126], [3.665, 8.127, 21.642], [1.913, 5.274, 23.652], [5.413, 5.274, 23.653], [5.597, 3.983, 16.057], [1.913, 1.464, 22.128], [8.915, 2.833, 23.601], [1.868, 3.775, 15.381], [2.112, 3.952, 19.148], [8.91, 5.274, 23.655], [7.162, 5.6, 21.839], [1.826, 6.571, 19.862], [7.167, 8.129, 21.641], [1.913, 8.082, 23.596], [7.166, 0.352, 21.838], [1.914, 0.024, 23.654], [3.202, 5.683, 18.499], [0.162, 4.128, 23.23], [9.836, 0.483, 12.663], [7.328, 4.86, 16.012], [8.82, 6.784, 20.088], [8.916, 1.466, 22.13], [0.161, 5.6, 21.841], [4.23, 4.164, 12.319], [6.503, 0.412, 10.626], [1.056, 1.521, 11.251], [10.041, 7.227, 17.422], [3.679, 9.551, 19.561], [7.293, 6.816, 18.1], [5.778, 0.061, 15.162], [6.01, 9.211, 18.44], [5.188, 5.646, 17.454], [3.811, 3.496, 17.257], [8.444, 8.7, 10.516], [7.07, 8.419, 15.882], [9.084, 8.572, 16.032], [4.161, 7.605, 13.347], [1.987, 8.477, 16.494], [1.212, 9.192, 19.058], [8.812, 5.43, 17.264]]}, "run_times": ["melt and quench of 2 cells with the learned potential PET-MAD, 64 runs (161 atoms): 3,834 to 8,552 s each on 4 vCPUs (AMD EPYC).", "r²SCAN relaxation, 128 runs (161 atoms): 103 to 1,333 s each on 16 vCPUs (AMD EPYC, Intel Xeon).", "HSE06 single point, 4 runs (161 atoms): 414 to 574 s each on 16 vCPUs (AMD EPYC)."]}